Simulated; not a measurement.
{"formula": "Sc3RuGa2", "space_group": "P4/mmm", "property": "electric field gradients and quadrupole couplings", "method": {"name": "r²SCAN", "program": "dft", "known_error": "In our tests on 74 crystals, 83 quadrupole couplings of various elements lay typically 10% from the measured ones, and within 25% four times in five, though small ones can be far off."}, "notes": ["The gradients are for atoms at rest. Vzz is the tensor's principal value of largest size. A coupling is the size of eQVzz/h, for the isotope's tabulated quadrupole moment Q (Stone, IAEA, INDC(NDS)-0833, 2021). A site's number counts its element's sites in the structure's order."], "caution": "Some of these results are doubtful; see the notes after them.", "values": {"sites": {"Sc1": {"Vzz_1e21_V_per_m2": -0.21, "asymmetry": 0.0, "isotope": "45Sc", "quadrupole_coupling_size_MHz": 1.09, "highest_NQR_line_MHz": 0.234}, "Sc2": {"Vzz_1e21_V_per_m2": 0.58, "asymmetry": 0.0, "isotope": "45Sc", "quadrupole_coupling_size_MHz": 3.09, "highest_NQR_line_MHz": 0.662}, "Ru": {"Vzz_1e21_V_per_m2": 4.14, "asymmetry": 0.0, "isotope": "101Ru", "quadrupole_coupling_size_MHz": 46.0, "highest_NQR_line_MHz": 13.8}, "Ga": {"Vzz_1e21_V_per_m2": -1.65, "asymmetry": 0.0, "Vzz_axis": "along c (towards a neighbouring Ru)", "isotope": "69Ga", "quadrupole_coupling_size_MHz": 6.81, "highest_NQR_line_MHz": 3.4}}}, "structure": {"cell": {"a": 3.304, "c": 9.819}, "sites": [["Sc", "1a", 0, 0, 0], ["Sc", "2g", 0, 0, 0.3474], ["Ru", "1d", 0.5, 0.5, 0.5], ["Ga", "2h", 0.5, 0.5, 0.1765]], "relaxed_in": "r²SCAN", "starting_structure": "a calculated one from the Open Quantum Materials Database"}, "ground_state": {"method": "r²SCAN", "program": "dft", "energy_above_hull_meV_per_atom": 0, "magnetic_order": "none"}, "notes_on_the_results": {"notes": ["By Löwdin's projections, Ga's p orbital along the axis of Vzz holds 0.91 electrons, and the two across it 0.83 each on average. These counts move charge from anions to cations, so they compare only between sites with like neighbours, and to about 0.03 electron. In our tests an imbalance of under 0.2 electron followed the gradient poorly.", "At Sc1, Sc2 and Ru, a coarser mesh of k-points may change the gradient by up to a quarter, or by 0.04 × 10²¹ V/m² where it is small."]}, "run_times": {"this_property": ["r²SCAN single point with electric field gradients (6 atoms, 3,888 k-points): 12 s on 16 vCPUs (AMD EPYC).", "r²SCAN single point with electric field gradients (6 atoms, 1,800 k-points): 18 s on 4 vCPUs (AMD EPYC).", "r²SCAN single point (6 atoms, 864 k-points): 15 s on 4 vCPUs (AMD EPYC).", "Together these used 5.4 vCPU-minutes."]}}